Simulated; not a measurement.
{"formula": "Ca2Mg2Cu", "space_group": "Ibam", "property": "relaxed structure and formation energy", "method": {"name": "r²SCAN", "program": "dft", "known_error": "On alloys and other crystals with few anions or none in our tests, it missed measured formation enthalpies by 0.05 eV per atom and volumes by 1.5% on average. Its competing phases and elements may have used any of our builds. Put on one zero, their energies agreed within 0.13 meV per atom in nine of ten, but about one magnetic run in fifty ended in another state."}, "notes": ["A learned potential took the relaxation's first steps, and DFT finished it. No distortion of lower symmetry was looked for, except any that an order of spins or orbitals brings, so the crystal may be unstable against one.", "The hull is built from a list of measured and predicted phases of these elements, in the same method. Most of those were relaxed by a learned potential and then loosely by DFT, which in a few left the potential's cell as it was.", "In our tests the cohesive energies of 22 transition metals missed by 0.4 eV per atom on average, and a compound carries its elements' errors in proportion.", "The states at the Fermi level are averaged over about 0.1 eV.", "The formation energy is relative to fcc Ca, hcp Mg and fcc Cu.", "Our list of phases has no other structure of this formula, so none was compared."], "caution": "Some of these results are doubtful; see the notes after them.", "values": {"formation_energy_eV_per_atom": -0.06, "energy_above_hull_meV_per_atom": 62, "cohesive_energy_eV_per_atom": 2.36, "band_gap_eV": 0.0, "states_at_fermi_level_per_eV_per_atom": 0.64, "unenhanced_sommerfeld_coefficient_mJ_per_K2_per_mol_of_atoms": 1.52, "density_g_per_cm3": 2.39, "volume_Å3_per_atom": 26.67, "magnetic_order": "none", "dimensions_of_bonding": 3, "is_polar": false, "nearest_neighbours_Å": {"Mg–Cu": 2.74, "Ca–Cu": 3.04}, "neighbours": {"Ca": "2 Cu at 3.04 Å, 6 Mg at 3.31 to 3.74 Å and 4 Ca (2 at 3.74 and 2 at 3.77 Å)", "Mg": "2 Cu at 2.74 Å (62° apart), 5 Mg (1 at 3.03, 2 at 3.44 and 2 at 3.68 Å) and 6 Ca at 3.31 to 3.74 Å", "Cu": "4 Mg at 2.74 Å, 2 Cu at 2.84 Å and 4 Ca at 3.04 Å"}, "lowest_mixture_of_other_formulas": [{"formula": "CaMg2", "space_group": "P6_3/mmc", "share_of_atoms": 0.6, "formation_energy_eV_per_atom": -0.131, "structure_is_from": "the Materials Project"}, {"formula": "CaCu", "space_group": "P2_1/m", "share_of_atoms": 0.4, "formation_energy_eV_per_atom": -0.108, "structure_is_from": "the Materials Project"}], "energy_above_that_mixture_meV_per_atom": 62}, "structure": {"cell": {"a": 6.606, "b": 14.199, "c": 5.686}, "sites": [["Ca", "8j", 0.1838, 0.1684, 0], ["Mg", "8j", 0.1764, 0.432, 0], ["Cu", "4a", 0, 0, 0.25]], "relaxed_in": "r²SCAN", "before_relaxation": {"source": "a calculated one from the Alexandria database", "space_group": "Ibam", "cell": {"a": 6.586, "b": 14.225, "c": 5.717}, "sites": [["Ca", "8j", 0.1837, 0.1695, 0], ["Mg", "8j", 0.1747, 0.43, 0], ["Cu", "4a", 0, 0, 0.25]]}}, "notes_on_the_results": {"notes": ["In a separate calculation of its elastic constants at 0 K, a strain lowered the structure's energy, so it came out mechanically unstable. These values are for it undistorted.", "No lower state came from starting with parallel or opposed spins."]}, "run_times": {"relaxation_and_ground_state": ["The learned potential PET-MAD, first guess at the structure, which DFT may not use (10 atoms): 15 s on 4 vCPUs (Intel Xeon).", "r²SCAN single point, 7 runs (10 atoms): from 10 s (120 k-points, light settings) to 27 s (120 k-points, spin-polarised, light settings) on 4 vCPUs (AMD EPYC), summing to 2.1 min.", "r²SCAN single point, 3 runs (spin-polarised, light settings): from 10 s (10 atoms, 120 k-points) to 19 s (20 atoms, 60 k-points) on 16 vCPUs (AMD EPYC), summing to 42 s.", "r²SCAN relaxation, 2 runs (10 atoms): 8 s (147 k-points, 4 steps) and 18 s (320 k-points, 5 steps) on 16 vCPUs (AMD EPYC).", "r²SCAN single point with band energies (10 atoms, 160 k-points, bands at 150 k-points): 15 s on 16 vCPUs (AMD EPYC).", "Together these used 31 vCPU-minutes."]}}